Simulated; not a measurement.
{"formula": "CeCrSbO6", "space_group": "P-31c", "property": "electric field gradients and quadrupole couplings", "method": {"name": "r²SCAN+U (U = 1 eV on Ce and 1 eV on Cr)", "program": "dft", "known_error": "In our tests on 74 crystals, none a known magnet or with a U, 83 quadrupole couplings lay typically 10% from the measured ones, but small ones can be far off, and in four salts with nearly degenerate d orbitals Fe's Mössbauer splittings were mostly 1.6 to 3 times too large."}, "notes": ["The gradients are for atoms at rest. Vzz is the tensor's principal value of largest size. A coupling is the size of eQVzz/h, for the isotope's tabulated quadrupole moment Q (Stone, IAEA, INDC(NDS)-0833, 2021).", "Spin–orbit coupling is left out, which can move the gradients at and beside Ce and Sb. In our tests it moved some heavy elements' by next to nothing, and Bi's in Bi₂Se₃ by over half.", "The gradients are those of the magnetic state, whose order, uneven filling of the orbitals or slight distortion can give a site a gradient or an asymmetry that the structure's symmetry forbids. Where it makes a site's atoms differ, the largest is given. An NQR line leaves out the hyperfine field of that order, which would split it.", "The remaining notes are on the crystal's structure and ground state.", "In our tests on oxides, the gap in r²SCAN with a U missed measured ones by 0.5 eV on average, and was about as often too wide as too narrow.", "r²SCAN+U can choose the wrong magnetic order, or give one to a crystal that really has none."], "caution": "Some of these results are doubtful; see the notes after them.", "structure": {"cell": {"a": 5.162, "c": 9.775}, "sites": [["Ce", "2b", 0, 0, 0], ["Cr", "2c", "1/3", "2/3", 0.25], ["Sb", "2d", "2/3", "1/3", 0.25], ["O", "12i", 0, 0.3572, 0.639]], "relaxed_in": "r²SCAN+U (U = 1 eV on Ce and 1 eV on Cr)", "starting_structure": "a calculated one from the Alexandria database"}, "values": {"sites": {"Ce": {"Vzz_1e21_V_per_m2": null}, "Cr": {"Vzz_1e21_V_per_m2": 0.48, "asymmetry": 0.03, "isotope": "53Cr", "quadrupole_coupling_size_MHz": 1.75, "highest_NQR_line_MHz": 0.875}, "Sb": {"Vzz_1e21_V_per_m2": 3.58, "asymmetry": 0.01, "Vzz_axis": "along c", "isotope": "121Sb", "quadrupole_coupling_size_MHz": 47.0, "highest_NQR_line_MHz": 14.1}, "O": {"Vzz_1e21_V_per_m2": -6.77, "asymmetry": 0.91, "isotope": "17O", "quadrupole_coupling_size_MHz": 4.19, "highest_NQR_line_MHz": 1.12}}}, "ground_state": {"method": "r²SCAN+U", "program": "dft", "energy_above_hull_meV_per_atom": 40, "magnetic_order": "antiferromagnetic"}, "notes_on_the_results": {"notes": ["In 10²¹ V/m², Vzz comes out as −9.59 (asymmetry 0.01) at Ce. That isn't given as a value, since the f shell may be partly filled, and this calculation can't be relied on for which of its orbitals are filled.", "By Löwdin's projections, Sb's p orbital along the axis of Vzz holds 0.58 electrons, and the two across it 0.60 each on average. These counts move charge from anions to cations, so they compare only between sites with like neighbours, and to about 0.03 electron. In our tests an imbalance of under 0.2 electron followed the gradient poorly.", "Where the asymmetry is near 1, Vzz's sign and axis say little."]}, "run_times": {"this_property": ["r²SCAN+U single point with electric field gradients (36 atoms, 128 k-points, spin-polarised): 2.1 min on 16 vCPUs (Intel Xeon).", "r²SCAN+U single point (36 atoms, 128 k-points, spin-polarised): 96 s on 16 vCPUs (Intel Xeon).", "Together these used 59 vCPU-minutes."]}}